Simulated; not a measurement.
{"formula": "WCr8", "space_group": "I4/mmm", "property": "magnetic ground state among collinear orders", "method": {"name": "r²SCAN", "program": "dft", "known_error": "On metals of V to Ni other than oxides and halides in our tests, it told rightly whether a magnet has a net moment or is an antiferromagnet in 82 of 96, made strong magnets' net moments 14% too large on average, and gave moments to 13 of 22 that have no magnetic order. Its competing phases and elements may have used any of our builds. Put on one zero, their energies agreed within 0.13 meV per atom in nine of ten, but about one magnetic run in fifty ended in another state."}, "notes": ["The moments are spins alone, and a site's is that within a sphere whose radius is about 0.4 of its atom's shortest bond.", "A label such as Cr1 counts that element's sites, in the structure's order.", "The values with spin–orbit coupling rest on a further run, with no atom moved and the spins started along c. All the others leave it out.", "r²SCAN puts the magnetic metals Cr, Fe and Co too low in energy beside many of their compounds, so one that has been made can seem unstable, most of all where that element is among its competing phases.", "Plain r²SCAN's moments in the antiferromagnetic metals that we tested were about right where the measured ones are large, but 1 to 2 μB too high where those are about 2 μB or less. Plain r²SCAN also gives moments, small or large, to many metals that have no magnetic order.", "The magnetic orders were compared without spin–orbit coupling, which is strong on W, and can change which is lowest."], "caution": "Some of these results are doubtful; see the notes after them.", "values": {"magnetic_order": "antiferromagnetic", "kind_of_order_is_decided_in_this_method": true, "net_moment_μB_per_formula_unit": 0.0, "site_moments_μB": {"W": [0.84, -0.84], "Cr1": [2.16, -2.16], "Cr2": [2.49, -2.49]}, "with_spin_orbit": {"sizes_of_spin_moments_μB": {"W": 0.83, "Cr": {"from": 2.15, "to": 2.49}}}, "without_it_on_the_same_k_points": {"sizes_of_spin_moments_μB": {"W": 0.84, "Cr": {"from": 2.15, "to": 2.49}}}, "list_of_orders": [{"order": "the ground state's order (spins opposed in all of the Cr2–Cr2 pairs at 2.56 Å and all of the Cr1–Cr1 pairs at 2.56 Å)", "energy_meV_per_magnetic_atom": -349}, {"order": "spins opposed in all of the Cr2–Cr2 pairs at 2.56 Å (1.8 μB on only half of the Cr)", "energy_meV_per_magnetic_atom": -37}, {"order": "no moments", "energy_meV_per_magnetic_atom": 0}]}, "structure": {"cell": {"a": 8.924, "c": 2.982}, "sites": [["W", "2a", 0, 0, 0], ["Cr", "8h", 0.3325, 0.3325, 0], ["Cr", "8i", 0.3351, 0, 0]], "relaxed_in": "r²SCAN", "starting_structure": "a calculated one from the Alexandria database"}, "ground_state": {"method": "r²SCAN", "program": "dft", "energy_above_hull_meV_per_atom": 74}, "notes_on_the_results": {"notes": ["By their coarse meshes of k-points, the list's energies can be several meV off.", "Spins are opposed in all of the Cr2–Cr2 pairs at 2.56 Å and in all of the Cr1–Cr1 pairs at 2.56 Å. The spins form alternating (001) layers, 1.5 Å apart.", "This is the lowest state found from 45 collinear starts. The list's distances and energies, per Cr, are from rougher runs with fewer k-points, on one structure close to the final one. With the two compared states relaxed and with the full k-points, this state lies 224 meV per Cr below the state without moments."]}}